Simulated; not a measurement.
{"formula": "SrAl4Te7", "space_group": "Pmn2_1", "property": "electric field gradients and quadrupole couplings", "method": {"name": "r²SCAN+rVV10", "program": "dft", "known_error": "In our tests on 74 crystals, 83 quadrupole couplings of various elements lay typically 10% from the measured ones, and within 25% four times in five, though small ones can be far off."}, "notes": ["The gradients are for atoms at rest. Vzz is the tensor's principal value of largest size. A coupling is the size of eQVzz/h, for the isotope's tabulated quadrupole moment Q (Stone, IAEA, INDC(NDS)-0833, 2021). A site's number counts its element's sites in the structure's order.", "Spin–orbit coupling is left out, which can move the gradients at and beside Te. In our tests it moved some heavy elements' by next to nothing, and Bi's in Bi₂Se₃ by over half.", "The remaining notes are on the crystal's structure and ground state.", "The gap in r²SCAN+rVV10 is typically 20 to 30% too narrow, by our tests.", "With spin–orbit coupling a gap in r²SCAN+rVV10 is usually too narrow, so it needn't be nearer the real one than the gap without."], "caution": "Some of these results are doubtful; see the notes after them.", "values": {"sites": {"Sr": {"Vzz_1e21_V_per_m2": -3.45, "asymmetry": 0.5, "isotope": "87Sr", "quadrupole_coupling_size_MHz": 25.4, "highest_NQR_line_MHz": 4.15}, "Al1": {"Vzz_1e21_V_per_m2": 1.08, "asymmetry": 0.54, "Vzz_axis": "towards a neighbouring Te", "isotope": "27Al", "quadrupole_coupling_size_MHz": 3.81, "highest_NQR_line_MHz": 1.09}, "Al2": {"Vzz_1e21_V_per_m2": -1.64, "asymmetry": 0.25, "Vzz_axis": "at 25° to its shortest bond (to Te)", "isotope": "27Al", "quadrupole_coupling_size_MHz": 5.82, "highest_NQR_line_MHz": 1.72}, "Te1": {"Vzz_1e21_V_per_m2": -28.4, "asymmetry": 0.75}, "Te2": {"Vzz_1e21_V_per_m2": -25.1, "asymmetry": 0.84}, "Te3": {"Vzz_1e21_V_per_m2": -26.0, "asymmetry": 0.62}, "Te4": {"Vzz_1e21_V_per_m2": -19.8, "asymmetry": 0.13}}}, "structure": {"cell": {"a": 16.875, "b": 7.064, "c": 6.846}, "sites": [["Sr", "2a", 0, 0.0955, 0], ["Al", "4b", 0.1214, 0.6552, 0.2555], ["Al", "4b", 0.2504, 0.831, 0.7674], ["Te", "2a", 0, 0.8342, 0.4036], ["Te", "4b", 0.1137, 0.701, 0.8781], ["Te", "4b", 0.1138, 0.3051, 0.3718], ["Te", "4b", 0.2432, 0.1911, 0.8773]], "relaxed_in": "r²SCAN+rVV10", "starting_structure": "a guess, made by putting other elements into a known structure and scaling its cell"}, "ground_state": {"method": "r²SCAN+rVV10", "program": "dft", "energy_above_hull_meV_per_atom": 57, "magnetic_order": "none"}, "notes_on_the_results": {"notes": ["By Löwdin's projections, Al1's p orbital along the axis of Vzz holds 0.59 electrons, and the two across it 0.63 each on average; Al2's p orbital along the axis of Vzz holds 0.66 electrons, and the two across it 0.59 each on average. These counts move charge from anions to cations, so they compare only between sites with like neighbours, and to about 0.03 electron. In our tests an imbalance of under 0.2 electron followed the gradient poorly.", "Where the asymmetry is near 1, Vzz's sign and axis say little.", "The remaining notes are on the crystal's structure and ground state.", "The ground state's band edges weren't searched for again with spin–orbit coupling, so its gap with that may be too wide."]}, "run_times": {"this_property": ["r²SCAN+rVV10 single point with electric field gradients (24 atoms, 60 k-points): 28 s on 16 vCPUs (AMD EPYC).", "r²SCAN+rVV10 single point (24 atoms, 60 k-points): 38 s on 16 vCPUs (AMD EPYC).", "Together these used 18 vCPU-minutes."]}}